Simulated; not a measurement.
{"formula": "C4H4O4Br2", "space_group": "C2/c", "property": "refractive index and optical absorption", "method": {"name": "r²SCAN+rVV10 by independent particles, moved to HSE06's gap, without excitons, local fields, phonons or spin–orbit coupling", "program": "dft", "known_error": "In our tests on three crystals of molecules or rare-gas atoms the refractive index was 6 to 9% too high, partly because their relaxed cells are denser than the measured ones."}, "notes": ["Local fields, which are strong in a molecule or a molecular ion, would lower the index most along its bonds, and can halve the birefringence, though they hardly changed a carbonate's.", "The onsets rest on HSE06's gap, which is too narrow in such crystals, and leave out excitons, which lower a real edge and so take back much of that error, or reverse it. In our two tests, that gap lay 0.3 and 0.4 eV above the measured edge of absorption.", "The remaining notes are on the crystal's structure and ground state.", "In a crystal of molecules, the gap in r²SCAN+rVV10 was typically 35 to 45% narrower than by G₀W₀ in our tests."], "structure": {"cell": {"a": 14.183, "b": 4.968, "c": 10.831, "beta": 117.4}, "sites": [["C", "8f", 0.117, 0.0916, 0.4718], ["C", "8f", 0.2104, 0.1582, 0.446], ["H", "8f", 0.0142, 0.1828, 0.9423], ["H", "8f", 0.2471, -0.0221, 0.4301], ["O", "8f", 0.0837, 0.2508, 0.5292], ["O", "8f", 0.0774, 0.1454, 0.9252], ["Br", "8f", 0.1497, 0.3507, 0.2666]], "relaxed_in": "r²SCAN+rVV10", "starting_structure": "a measured one from the Crystallography Open Database"}, "values": {"refractive_index_at_long_wavelengths": 1.73, "electronic_permittivity": 3.0, "refractive_index_at_589_nm": 1.76, "refractive_index_at_589_nm_by_polarisation": {"at 14° from a": 1.67, "along b": 1.73, "at 13° from c": 1.87}, "birefringence_at_long_wavelengths": 0.181, "birefringence_at_589_nm": 0.201, "abbe_number": 40, "onset_of_direct_absorption_at_1_per_μm_eV": 5.3, "onset_above_band_gap_eV": 0.22, "onset_of_direct_absorption_at_10_per_μm_eV": 5.68, "direct_absorption_at_589_nm_per_μm": 0, "efficiency_of_an_ideal_solar_cell_0.5_μm_thick_by_direct_absorption_percent": 0.0}, "ground_state": {"method": "r²SCAN+rVV10", "program": "dft", "energy_above_hull_meV_per_atom": 132, "magnetic_order": "none"}, "notes_on_the_results": {"notes": ["Every transition is moved up by 1.05 eV, which makes the least direct gap 5.08 eV, as in HSE06. That is also its band gap.", "The transition across r²SCAN+rVV10's least direct gap, at Γ, is forbidden or nearly so: its Kane energy 2|p|²/m is under 0.01 eV. The first transition at that point whose mean Kane energy is 1 eV or more lies 2.55 eV higher.", "Some polarisation reaches 1 per μm at 5.26 eV, and at 5.36 eV all of them do, a spread of 0.11 eV. The first polarisation lies at 25° from c and the last along b, 90° apart.", "Up to 12 eV, the mean ε₂, smoothed by 0.1 eV, has peaks of 1.7 at 6.4 eV, 4.1 at 7.8 eV and 3.4 at 9.6 eV.", "The remaining notes are on the crystal's structure and ground state.", "Its volume ends 9% smaller than in the measured structure from which it began. The calculation leaves out thermal and zero-point expansion."]}, "run_times": {"this_property": ["HSE06 single point with band energies (28 atoms, 24 k-points, bands at 4 k-points): 54 s on 16 vCPUs (Intel Xeon).", "r²SCAN+rVV10 single point with independent-particle optics (28 atoms, 60 k-points, 135 bands, k·p interpolation between the k-points): 25 s on 16 vCPUs (Intel Xeon).", "r²SCAN+rVV10 single point with independent-particle optics (28 atoms, 60 k-points, 1 k-point for the optics, 46 empty bands): 16 s on 16 vCPUs (Intel Xeon).", "Together these used 25 vCPU-minutes."]}}